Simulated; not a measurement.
{"step": "H in the O vacancy → the vacancy + H on a nearby anion, in a cell of charge +1", "site": "a vacancy of O", "place": "1.7 Å into the amorphous InGa₃Zn₂O₈ from interface 2, amorphous InGa₃Zn₂O₈ over amorphous HfO₂", "stack": "amorphous HfO₂ on amorphous InGa₃Zn₂O₈", "series": ["the reactions of one O vacancy (at O133, a vacancy of O) in a stack of amorphous HfO₂ on amorphous InGa₃Zn₂O₈, by the reagent", "the step H in the O vacancy → the vacancy + H on a nearby anion, in a cell of charge +1, at the O vacancy of amorphous InGa₃Zn₂O₈ in a stack of amorphous HfO₂ on amorphous InGa₃Zn₂O₈, by its depth at interface 2, amorphous InGa₃Zn₂O₈ over amorphous HfO₂", "H in the O vacancy → the vacancy + H on a nearby anion, in a cell of charge +1, at the vacancy that O133 leaves in a stack of amorphous HfO₂ on amorphous InGa₃Zn₂O₈, and in stacks made from the same glass, by the channel's share of In among In and Ga"], "model": "The clean cell has 260 atoms and is 11.0 × 11.0 Å in the plane. It repeats 14 Å of amorphous InGa₃Zn₂O₈ and 12 Å of amorphous HfO₂, with no vacuum. The periodic stack has 14 Å of amorphous InGa₃Zn₂O₈ and 12 Å of amorphous HfO₂, with two abrupt interfaces and no hydrogen. Both glasses were melted and quenched together, with walls to keep their cations from mixing, on the learned potential NEP89, and then annealed on the learned potential PET-MAD, while a restraint kept the layers from polarising along the normal. This one was chosen from 8 that r²SCAN relaxed, by their energies, gaps, built-in fields and odd coordinations. It was quenched as InGaZnO₄, and Ga then replaced half of the In, evenly in depth and on the sites with fewer neighbours. r²SCAN aged it by keeping whichever of 601 local disturbances lowered it, and relaxed its atoms and its period at a fixed area. The glass rearranged on that replacement, with atoms moving by up to 2.3 Å, so a site may have other neighbours than in the InGaZnO₄ stack. It is one model of many possible local structures.", "method": "Plane-wave PAW DFT in our DFT code, with waves that fade out about a cutoff of 510 eV and end at 561, the one k-point (¼, ¼, ¼) and 0.01 eV of Gaussian smearing. A model of springs sketched routes for this step, with its possible partners and the sides from which they meet. A learned potential followed those, and proposed 4 routes. The meta-GGA r²SCAN took a single point at each one's top, and relaxed the ends of each, with all atoms free in a fixed lattice. It ran a climbing-image nudged elastic band of five inner images on 3 of them, and the one with about the lowest top is given, with a preference for the named bonds and for low ends. The screened hybrid HSE06 then relaxed that route's ends and band again. The values in the double range-separated hybrid HISS are single points on HSE06's structures. A charge's periodic images are removed by this study's own solution of Komsa and Pasquarello's model for layered dielectrics. A band edge is the bulk's in the same functional, lined up by the potential in its layer. Every functional's start, top and end were solved with a search for lower electronic states. This is one step at one site of one model, and another mechanism can be lower. The energies have no vibrations, tunnelling or temperature.", "known_errors": "Against 10 measured activation energies of H₂'s reaction with dangling bonds and of the H's loss, with zero-point terms, HSE06 was 0.35 eV off on average (16% of their size). That missed our marks, but beat predicting no change between like cases. The others' mean misses were: HISS 0.36 eV (17%), r²SCAN 0.39 eV (18%). At the Si and Ge of a channel, its barriers counted from H₂ in the gas were on average 0.33 eV too low (21%), and its energies to free an H atom 0.48 eV too high (18%). Some of the measured barriers count from H₂ dissolved in the oxide, which could move that first error by 0.1 eV (6%) either way. Those are all in Si, SiGe, SiC or SiO₂, and no other material's, passivant's or step's energy was checked. In 162 cases drawn at random, a wider search from another seed found a top over 0.1 eV lower in r²SCAN for 11, by up to 1.05 eV (65% of its barrier). In 124 cases, VASP's r²SCAN barrier on the same structures differed by 0.01 eV on average (0.9%).", "notes": ["In HSE06 the path passes a well of at least 0.32 eV, so it is more than one step, and only one of its tops was climbed.", "The two paths differ in whether In32–O233 changes, so some of the functionals' spread may come from that."], "conventions": "The reaction energy is the end's less the start's. Each is this route's own local minimum, with the reactants or the products side by side, and their lowest form can lie well under it. Atoms keep their numbers in the clean stack, but for added ones and the site's own H, which follow those, and z runs across the layers. Each near atom is given in one periodic image, so a bond may cross the cell's edge. An IAO charge is an atom's charge in our DFT code's intrinsic atomic orbitals. This thin cell's gap is wider than the bulk's, so it can hold a carrier on atoms that it would leave in a thick layer.", "bonds_in_HSE06": {"broken": ["Ga7–H261", "Ga13–O107", "In38–O62", "In38–O123", "In38–O134", "In38–O203"], "formed": ["Ga7–In38", "O203–H261"]}, "barrier_eV": {"HSE06": 1.21, "HISS": 1.21, "r²SCAN": 1.43}, "reverse_barrier_eV": {"HSE06": 1.56, "HISS": 1.46, "r²SCAN": 1.59}, "reaction_energy_eV": {"HSE06": -0.35, "HISS": -0.25, "r²SCAN": -0.17}, "agreement_of_the_functionals": {"spread_of_the_barrier": "0.22 eV, or 18% of HSE06's barrier", "all_give_the_reaction_energy_one_sign": true}, "paths": {"HSE06": {"distance_along_it_angstrom": [0.0, 1.45, 3.18, 4.68, 6.32, 7.77, 9.12], "uncorrected_energy_eV": [0.0, 0.34, 0.12, 0.02, 1.21, -0.17, -0.36], "lengths_angstrom": {"Ga7–In38": [3.9, 4.04, 4.14, 4.11, 3.9, 3.37, 3.04], "Ga7–H261": [1.69, 2.53, 3.01, 3.67, 4.27, 5.11, 4.88], "Ga10–H261": [2.26, 2.09, 1.8, 1.74, 2.05, 2.4, 2.48], "Ga13–O107": [2.29, 2.86, 2.94, 3.42, 3.59, 3.19, 2.66], "In38–O62": [2.31, 2.34, 2.35, 2.36, 2.58, 2.84, 2.77], "In38–O123": [2.41, 2.34, 2.39, 2.5, 2.7, 2.98, 3.15], "In38–O134": [2.29, 2.28, 2.18, 2.18, 2.45, 3.24, 3.42], "In38–O203": [2.12, 2.55, 3.85, 4.09, 3.24, 3.1, 3.03], "In38–H261": [2.25, 1.76, 1.76, 1.73, 1.77, 2.67, 2.74], "O203–H261": [2.76, 2.6, 2.91, 2.66, 1.49, 0.98, 0.99]}}, "r²SCAN": {"distance_along_it_angstrom": [0.0, 1.21, 2.84, 3.83, 5.29, 6.5, 7.64], "uncorrected_energy_eV": [0.0, 0.29, 0.4, 0.22, 1.42, 0.02, -0.18], "lengths_angstrom": {"Ga7–In38": [3.87, 3.98, 4.12, 4.1, 3.86, 3.39, 2.97], "Ga7–H261": [1.68, 2.33, 2.85, 3.42, 4.15, 4.98, 4.8], "Ga10–H261": [2.25, 2.08, 1.8, 1.73, 1.99, 2.37, 2.5], "Ga13–O107": [2.16, 2.66, 2.81, 3.13, 3.22, 2.98, 2.51], "In32–O233": [2.74, 2.27, 2.28, 2.19, 2.16, 2.2, 2.43], "In38–O62": [2.3, 2.32, 2.34, 2.37, 2.53, 2.69, 2.68], "In38–O123": [2.4, 2.34, 2.36, 2.47, 2.67, 2.89, 3.16], "In38–O134": [2.3, 2.32, 2.21, 2.18, 2.41, 2.98, 3.38], "In38–O203": [2.15, 2.36, 3.62, 3.99, 3.27, 3.1, 3.02], "In38–H261": [2.23, 1.83, 1.78, 1.73, 1.78, 2.58, 2.74], "O203–H261": [2.78, 2.6, 2.87, 2.68, 1.51, 0.98, 0.99]}}}, "hydrogen's_vibrations_in_r²SCAN": {"moving_atoms_with_all_others_held": ["H261"], "harmonic_modes_per_cm": {"start": [659, 911, 1404], "top": ["305i", 725, 1336], "end": [778, 1247, 2981]}, "zero_point_energy_to_add_eV": {"barrier": {"H": -0.057, "D": -0.04}, "reverse_barrier": {"H": -0.183, "D": -0.129}, "reaction_energy": {"H": 0.126, "D": 0.089}}}, "rates": {"about": "Estimates as (kT/h) exp(−barrier/kT), with any zero-point term above, and with no entropy or tunnelling. They are for atoms that already lie as at that end, so the supply of a reactant isn't in them. A barrier under 0.15 eV has none, nor has a path with no top between its ends, or an end that is held or that lies over a dip. The isotope ratio is from the harmonic partition functions of the modes above. An error of 0.1 eV is a factor of 18 at 125 °C, and of 6 at 400 °C.", "forward at 125 °C": {"log10_per_second": {"HSE06": -1.7, "HISS": -1.7, "r²SCAN": -4.5}, "spread_in_decades": 2.8, "rate_over_that_with_D_for_every_moving_H": 1.7}, "forward at 400 °C": {"log10_per_second": {"HSE06": 4.5, "HISS": 4.5, "r²SCAN": 2.9}, "spread_in_decades": 1.6, "rate_over_that_with_D_for_every_moving_H": 1.5}, "reverse at 125 °C": {"log10_per_second": {"HSE06": -4.5, "HISS": -3.2, "r²SCAN": -4.9}, "spread_in_decades": 1.7, "rate_over_that_with_D_for_every_moving_H": 4.7}, "reverse at 400 °C": {"log10_per_second": {"HSE06": 2.8, "HISS": 3.6, "r²SCAN": 2.6}, "spread_in_decades": 1.0, "rate_over_that_with_D_for_every_moving_H": 2.5}}, "electrons_in_HSE06": {"gap of amorphous InGa₃Zn₂O₈, eV": 2.86, "start": {"iao_charges": {"H261": -0.21, "Ga7": 0.95, "Ga10": 1.04, "Zn43": 1.5, "In38": 1.19, "O203": -0.78}, "localised orbitals over the valence edge of amorphous InGa₃Zn₂O₈": [{"eV": 5.0, "spin": "both", "filling": 0.0, "largest_shares": {"In38": 0.09, "H261": 0.06, "Ga7": 0.05, "O203": 0.03}}]}, "top": {"iao_charges": {"H261": 0.08, "Ga7": 1.07, "Ga10": 1.05, "Zn43": 1.5, "In38": 0.75, "O203": -0.78}, "localised orbitals over the valence edge of amorphous InGa₃Zn₂O₈": [{"eV": 1.05, "spin": "both", "filling": 1.0, "largest_shares": {"O203": 0.26, "H261": 0.21, "In38": 0.17, "O228": 0.05}}]}, "end": {"iao_charges": {"H261": 0.38, "Ga7": 0.96, "Ga10": 1.0, "Zn43": 1.5, "In38": 0.61, "O203": -0.72}, "localised orbitals over the valence edge of amorphous InGa₃Zn₂O₈": [{"eV": 0.74, "spin": "both", "filling": 1.0, "largest_shares": {"In38": 0.36, "O98": 0.09, "O107": 0.07, "O228": 0.06}}, {"eV": 4.72, "spin": "both", "filling": 0.0, "largest_shares": {"Ga7": 0.17, "In38": 0.14, "O74": 0.06, "O107": 0.04}}]}}, "ends_in_HSE06": {"start": [{"atom": "H261", "bonds_angstrom": {"Ga7": 1.688}}, {"atom": "Ga7", "bonds_angstrom": {"H261": 1.688, "O225": 1.91, "O74": 1.915, "O224": 1.985, "O107": 1.998}}, {"atom": "Ga10", "bonds_angstrom": {"O203": 1.845, "O222": 1.868, "O233": 1.956, "O107": 1.967, "O231": 1.973}}, {"atom": "Zn43", "bonds_angstrom": {"O81": 1.893, "O228": 1.973, "O69": 1.977, "O245": 2.139}, "bond_angles_degrees": [83.8, 88.0, 92.4, 112.5, 130.7, 141.2]}, {"atom": "In38", "bonds_angstrom": {"O203": 2.12, "O98": 2.186, "O228": 2.201, "O134": 2.285, "O62": 2.306, "O123": 2.412}}, {"atom": "O203", "bonds_angstrom": {"Ga10": 1.845, "Ga6": 1.979, "In38": 2.12}, "bond_angles_degrees": [107.2, 122.1, 125.7]}], "end": [{"atom": "H261", "bonds_angstrom": {"O203": 0.989}}, {"atom": "Ga7", "bonds_angstrom": {"O74": 1.851, "O107": 1.862, "O225": 1.881, "O224": 1.958, "In38": 3.036}}, {"atom": "Ga10", "bonds_angstrom": {"O222": 1.87, "O203": 1.872, "O107": 1.913, "O233": 1.962, "O231": 1.992, "In38": 2.983}}, {"atom": "Zn43", "bonds_angstrom": {"O81": 1.907, "O69": 1.958, "O228": 1.989, "O245": 2.044}, "bond_angles_degrees": [84.2, 94.1, 95.5, 116.9, 122.0, 142.9]}, {"atom": "In38", "bonds_angstrom": {"O98": 2.101, "O228": 2.236, "Ga10": 2.983, "Ga7": 3.036}, "bond_angles_degrees": [64.7, 82.8, 94.6, 129.9, 133.7, 147.3]}, {"atom": "O203", "bonds_angstrom": {"H261": 0.989, "Ga10": 1.872, "Ga6": 1.939}, "bond_angles_degrees": [107.1, 116.8, 136.1]}]}, "near_atoms_in_HSE06_angstrom": {"start": {"H261": [-0.31, -1.61, -1.73], "O203": [-0.46, 0.52, 0.01], "In38": [1.28, -0.51, -0.6], "Ga10": [-1.9, -0.28, -0.83], "O123": [1.38, -0.21, 1.79], "Ga6": [-0.54, 2.39, 0.66], "O62": [1.3, 1.18, -2.17], "O107": [-2.77, -1.37, -2.21], "O222": [-2.42, -1.62, 0.37], "O234": [1.36, 2.76, 0.42], "O233": [-1.66, 0.98, -2.3], "O134": [3.14, 0.78, -0.25], "Ga22": [1.47, -2.0, 2.2], "Ga16": [0.73, 0.87, 3.11], "O228": [2.18, -2.25, 0.4], "Ga31": [-0.27, 2.17, -2.56], "O118": [-0.44, 2.09, 2.51], "O75": [-0.95, 3.13, -1.1], "Ga36": [-1.71, -3.23, 0.8], "O98": [2.33, -1.47, -2.26], "O231": [-3.71, 0.46, -0.6], "Zn43": [1.14, -3.92, 0.39], "Ga7": [-1.2, -2.39, -2.93], "O93": [-2.73, 2.43, 0.93], "O181": [-1.48, -4.25, -0.71], "Ga13": [-4.19, -1.74, -0.45], "Zn49": [3.57, -2.54, -1.05], "O74": [0.25, -3.45, -3.57]}, "top, those over 0.1 Å from the start": {"H261": [0.0, 0.0, 0.0], "O203": [-1.07, 0.9, 0.5], "In38": [1.36, -0.84, -0.76], "Ga10": [-1.9, -0.13, -0.74], "Ga6": [-0.38, 2.61, 0.75], "O62": [1.27, 1.24, -2.29], "O107": [-1.48, -0.97, -2.35], "O222": [-2.43, -1.66, 0.19], "O234": [1.48, 2.72, 0.5], "O233": [-1.88, 1.4, -2.18], "Ga22": [1.58, -1.93, 2.21], "O228": [2.36, -2.38, 0.48], "Ga31": [-0.26, 2.32, -2.52], "O118": [-0.35, 2.32, 2.66], "O75": [-0.76, 3.31, -1.04], "O98": [2.42, -1.67, -2.35], "O231": [-3.84, 0.3, -0.66], "Zn43": [1.17, -3.97, 0.54], "Ga7": [-1.1, -2.47, -3.3], "O93": [-3.31, 2.6, 0.99], "Ga13": [-4.29, -1.76, -0.25], "Zn49": [3.71, -2.74, -0.99], "O74": [0.28, -3.58, -3.61]}, "end, those over 0.1 Å from the start": {"H261": [-0.11, 0.22, 0.88], "O203": [-0.76, 0.72, 0.34], "In38": [0.87, -1.39, -1.11], "O123": [1.16, -0.17, 1.78], "Ga6": [-0.53, 2.6, 0.75], "O107": [-2.48, -1.37, -2.24], "O233": [-1.7, 1.06, -2.18], "O134": [3.31, 0.86, -0.29], "O228": [2.22, -2.36, 0.38], "O118": [-0.42, 2.24, 2.61], "O98": [2.5, -1.71, -2.4], "Zn43": [1.15, -4.03, 0.54], "Ga7": [-1.2, -2.44, -3.07], "O93": [-2.85, 2.51, 0.95], "Ga13": [-4.25, -1.75, -0.29], "Zn49": [3.69, -2.65, -0.99]}}, "other_routes_in_r²SCAN": ["Its top lies 0.03 eV under the given one's.", "Its top lies 0.04 eV over the given one's."], "in_a_second_code_eV": {"about": "r²SCAN single points on the same structures, over the start and uncorrected.", "VASP 6.6.1": {"top": 1.48, "end": -0.19}, "our DFT code": {"top": 1.42, "end": -0.18}}, "run_times": ["r²SCAN relaxation in our DFT code (260 atoms): 227 s on 16 vCPUs (AMD EPYC).", "r²SCAN single point with a search for lower states in our DFT code, 4 runs (260 atoms): 186 to 297 s each on 32 vCPUs (AMD EPYC, Intel Xeon).", "searches for saddles and their ends with a learned potential, and not DFT (260 atoms): 69 s on one shared H100.", "r²SCAN single point in our DFT code, 4 runs (260 atoms): 71 to 160 s each on 16 vCPUs (AMD EPYC, Intel Xeon).", "r²SCAN relaxation of a reaction's end in our DFT code, 8 runs (260 atoms): 176 to 392 s each on 16 vCPUs (AMD EPYC, Intel Xeon).", "r²SCAN elastic band in our DFT code, 3 runs (260 atoms): 904 to 1,534 s each on 32 vCPUs (AMD EPYC, Intel Xeon).", "HSE06 relaxation in our DFT code (260 atoms): 405 s on 32 vCPUs (AMD EPYC).", "HSE06 single point with a search for lower states in our DFT code (260 atoms): 1,134 s on 32 vCPUs (AMD EPYC).", "HSE06 relaxation of a reaction's end in our DFT code, 2 runs (260 atoms): 23 to 35 s each on one H200.", "HSE06 elastic band in our DFT code (260 atoms): 165 s on one H200.", "HSE06 single point with a search for lower states in our DFT code, 3 runs (260 atoms): 59 to 65 s each on one H200.", "HISS single point with a search for lower states in our DFT code, 3 runs (260 atoms): 79 to 94 s each on one H200.", "HISS single point with a search for lower states in our DFT code (260 atoms): 1,857 s on 32 vCPUs (Intel Xeon).", "r²SCAN displacements of hydrogen in our DFT code, 3 runs (260 atoms): 234 to 423 s each on 16 vCPUs (AMD EPYC, Intel Xeon)."]}